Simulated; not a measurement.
{"formula": "SrCa5Mg4", "space_group": "P4/mmm", "property": "electric field gradients and quadrupole couplings", "method": {"name": "r²SCAN", "program": "dft", "known_error": "In our tests on 74 crystals, 83 quadrupole couplings of various elements lay typically 10% from the measured ones, and within 25% four times in five, though small ones can be far off."}, "notes": ["The gradients are for atoms at rest. Vzz is the tensor's principal value of largest size. A coupling is the size of eQVzz/h, for the isotope's tabulated quadrupole moment Q (Stone, IAEA, INDC(NDS)-0833, 2021). A site's number counts its element's sites in the structure's order."], "caution": "Some of these results are doubtful; see the notes after them.", "structure": {"cell": {"a": 3.992, "c": 21.924}, "sites": [["Sr", "1a", 0, 0, 0], ["Ca", "1d", 0.5, 0.5, 0.5], ["Ca", "2h", 0.5, 0.5, 0.1397], ["Ca", "2h", 0.5, 0.5, 0.32], ["Mg", "2g", 0, 0, 0.2301], ["Mg", "2g", 0, 0, 0.4109]], "relaxed_in": "r²SCAN", "starting_structure": "a calculated one from the Alexandria database"}, "values": {"sites": {"Sr": {"Vzz_1e21_V_per_m2": -1.56, "asymmetry": 0.0, "isotope": "87Sr", "quadrupole_coupling_size_MHz": 11.5, "highest_NQR_line_MHz": 1.92}, "Ca1": {"Vzz_1e21_V_per_m2": 0.22, "asymmetry": 0.0, "isotope": "43Ca", "quadrupole_coupling_size_MHz": 0.217, "highest_NQR_line_MHz": 0.047}, "Ca2": {"Vzz_1e21_V_per_m2": 0.02}, "Ca3": {"Vzz_1e21_V_per_m2": 0.0}, "Mg1": {"Vzz_1e21_V_per_m2": 0.1, "asymmetry": 0.0, "Vzz_axis": "along c", "isotope": "25Mg", "quadrupole_coupling_size_MHz": 0.468, "highest_NQR_line_MHz": 0.141}, "Mg2": {"Vzz_1e21_V_per_m2": -0.02}}}, "ground_state": {"method": "r²SCAN", "program": "dft", "energy_above_hull_meV_per_atom": 25, "magnetic_order": "none"}, "notes_on_the_results": {"notes": ["At Mg2, a coarser mesh of k-points changes the gradient by 138%.", "At Ca3, Vzz is under 0.005 in size, and is counted as zero.", "At Sr, Ca1 and Ca2, a coarser mesh of k-points may change the gradient by up to a quarter, or by 0.04 × 10²¹ V/m² where it is small.", "At Ca2 the asymmetry comes out as 0.00, and 43Ca's coupling and highest NQR line as 0.021 and 0.005 MHz. Only Vzz is given as a value, and it shows only that the gradient is near zero, since in a metal so small a one may be mostly the k-mesh's noise.", "At Mg2 the asymmetry comes out as 0.00, with Vzz along c, and 25Mg's coupling and highest NQR line as 0.078 and 0.023 MHz. Only Vzz is given as a value, and it shows only that the gradient is near zero, since in a metal so small a one may be mostly the k-mesh's noise."]}, "run_times": {"this_property": ["r²SCAN single point with electric field gradients (10 atoms, 1,156 k-points): 17 s on 16 vCPUs (AMD EPYC).", "r²SCAN single point with electric field gradients (10 atoms, 484 k-points): 22 s on 4 vCPUs (AMD EPYC).", "Together these used 6.0 vCPU-minutes."]}}